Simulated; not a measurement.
{"formula": "C14H17ClO3S", "space_group": "P2_1", "property": "relaxed structure and formation energy", "method": {"name": "r²SCAN+rVV10", "program": "dft", "known_error": "On molecular and organic crystals with hydrogen in our tests, none with a Hubbard U, it put 14 formation energies 0.1 eV per atom below their measured enthalpies, and made volumes 5% too small, on average. Its competing phases and elements may have used any of our builds. Put on one zero, their energies agreed within 0.13 meV per atom in nine of ten, but about one magnetic run in fifty ended in another state."}, "notes": ["The hull is built from a list of measured and predicted phases of these elements, in the same method. Most of those were relaxed by a learned potential and then loosely by DFT, which in a few left the potential's cell as it was.", "The formation energy leaves out zero-point energy, which matters with so much hydrogen.", "The cohesive energy is relative to free atoms, and not to free molecules.", "An organic compound can lie far above the hull and still keep, since its bonds change only over high barriers.", "The groups are judged by their atoms' distances, and leave out bonds to metals.", "A label such as C1 counts that element's sites, in the structure's order.", "The formation energy is relative to graphite, H₂ molecules, O₂ molecules, orthorhombic S₈ and Cl₂ molecules.", "Our list of phases has no other structure of this formula, so none was compared.", "In a crystal of molecules, the gap in r²SCAN+rVV10 was typically 35 to 45% narrower than by G₀W₀ in our tests."], "structure": {"cell": {"a": 6.767, "b": 8.225, "c": 12.719, "beta": 98.34}, "sites": [["C", "2a", 0.0141, 0, 0.4111], ["C", "2a", 0.0292, 0.0223, 0.9209], ["C", "2a", 0.0247, 0.4247, 0.4962], ["C", "2a", 0.1406, 0.5675, 0.6591], ["C", "2a", 0.183, 0.9317, -0.0018], ["C", "2a", 0.2194, 0.4178, 0.4733], ["C", "2a", 0.2517, 0.0505, 0.0884], ["C", "2a", 0.3366, 0.5594, 0.6369], ["C", "2a", 0.3615, 0.8194, 0.2222], ["C", "2a", 0.375, 0.4856, 0.5429], ["C", "2a", 0.3885, 0.0931, 0.7219], ["C", "2a", 0.3941, 0.4483, 0.8704], ["C", "2a", 0.4122, 0.9817, 0.1738], ["C", "2a", 0.4897, 0.1963, 0.8117], ["H", "2a", 0.0958, 0.8717, 0.5585], ["H", "2a", 0.0989, 0.5529, 0.0402], ["H", "2a", 0.0953, 0.1298, 0.8904], ["H", "2a", 0.1104, 0.6279, 0.7307], ["H", "2a", 0.1102, 0.8262, 0.0287], ["H", "2a", 0.1651, 0.0094, 0.3927], ["H", "2a", 0.1225, 0.0861, 0.1255], ["H", "2a", 0.2072, 0.7833, 0.1961], ["H", "2a", 0.2505, 0.3588, 0.4013], ["H", "2a", 0.2853, 0.0068, 0.7495], ["H", "2a", 0.3091, 0.1698, 0.6593], ["H", "2a", 0.31, 0.1604, 0.0551], ["H", "2a", 0.3293, 0.7722, 0.924], ["H", "2a", 0.3817, 0.8263, 0.3087], ["H", "2a", 0.4448, 0.6208, 0.1216], ["H", "2a", 0.5033, 0.0241, 0.6892], ["H", "2a", 0.5264, 0.4816, 0.5244], ["O", "2a", 0.2927, 0.5458, 0.9105], ["O", "2a", 0.337, 0.295, 0.8535], ["O", "2a", 0.3512, 0.882, 0.9523], ["S", "2a", 0.4659, 0.1462, 0.2735], ["Cl", "2a", 0.0661, 0.402, 0.193]], "relaxed_in": "r²SCAN+rVV10", "before_relaxation": {"source": "a measured one from the Crystallography Open Database", "space_group": "P2_1", "cell": {"a": 6.872, "b": 8.397, "c": 12.882, "beta": 98.66}, "sites": [["C", "2a", 0.0036, 0, 0.4173], ["C", "2a", 0.0359, 0.0124, 0.9254], ["C", "2a", 0.0368, 0.4363, 0.4906], ["C", "2a", 0.1449, 0.5625, 0.6549], ["C", "2a", 0.1891, 0.9255, 0.0017], ["C", "2a", 0.2256, 0.4328, 0.4693], ["C", "2a", 0.2613, 0.0418, 0.0898], ["C", "2a", 0.3381, 0.5603, 0.6352], ["C", "2a", 0.3737, 0.8182, 0.2245], ["C", "2a", 0.3761, 0.4954, 0.5417], ["C", "2a", 0.3828, 0.0947, 0.7225], ["C", "2a", 0.3884, 0.4441, 0.8679], ["C", "2a", 0.4208, 0.9763, 0.1754], ["C", "2a", 0.4833, 0.1974, 0.8099], ["H", "2a", 0.063, 0.8961, 0.557], ["H", "2a", 0.076, 0.5361, 0.0425], ["H", "2a", 0.095, 0.1091, 0.8962], ["H", "2a", 0.111, 0.6031, 0.72], ["H", "2a", 0.129, 0.8321, 0.0296], ["H", "2a", 0.137, 0.0071, 0.404], ["H", "2a", 0.155, 0.0711, 0.1179], ["H", "2a", 0.246, 0.7881, 0.2051], ["H", "2a", 0.264, 0.3921, 0.403], ["H", "2a", 0.29, 0.0261, 0.744], ["H", "2a", 0.305, 0.1621, 0.662], ["H", "2a", 0.311, 0.1361, 0.0571], ["H", "2a", 0.333, 0.8011, 0.925], ["H", "2a", 0.393, 0.8271, 0.305], ["H", "2a", 0.459, 0.6361, 0.1337], ["H", "2a", 0.487, 0.0271, 0.693], ["H", "2a", 0.498, 0.4951, 0.53], ["O", "2a", 0.2896, 0.5381, 0.9076], ["O", "2a", 0.332, 0.2924, 0.8513], ["O", "2a", 0.3539, 0.8772, 0.9556], ["S", "2a", 0.4687, 0.1399, 0.272], ["Cl", "2a", 0.0589, 0.3912, 0.1854]]}}, "values": {"formation_energy_eV_per_atom": -0.239, "energy_above_hull_meV_per_atom": 167, "cohesive_energy_eV_per_atom": 4.7, "band_gap_eV": 3.88, "gap_is_direct": false, "least_direct_gap_eV": 3.95, "density_g_per_cm3": 1.43, "volume_Å3_per_atom": 9.73, "magnetic_order": "none", "covalent_groups_of_non_metals_per_formula_unit": {"C14H17ClO3S": 1}, "dimensions_of_bonding": 0, "is_polar": true, "nearest_neighbours_Å": {"H–O": 0.98, "C–H": 1.08, "C–O": 1.21, "C–C": 1.39, "C–S": 1.78, "C–Cl": 1.8}, "neighbours": {"C1, C3, C4, C6 and C10": "1 H at 1.08 Å and 2 C at 1.39 to 1.40 Å (C–C–C 120°)", "C2": "2 H at 1.09 Å (112° apart), 1 C at 1.52 Å and 1 Cl at 1.80 Å (C–C–Cl 113°)", "C5 and C14": "1 H at 1.09 to 1.10 Å, 1 O at 1.41 to 1.47 Å and 2 C at 1.51 to 1.53 Å", "C7 and C9": "2 H at 1.09 to 1.10 Å (107 to 108° apart) and 2 C at 1.53 Å (C–C–C 106 to 114°)", "C8": "2 C at 1.40 Å (120° apart) and 1 S at 1.78 Å", "C11": "3 H at 1.09 Å and 1 C at 1.51 Å", "C12": "2 O at 1.21 and 1.33 Å (122° apart) and 1 C at 1.52 Å", "C13": "3 C (1 at 1.52 and 2 at 1.53 Å) and 1 S at 1.85 Å", "H1, H2, H3, H4, H5, H6, H7, H8, H9, H10, H11, H12, H14, H15, H16 and H17": "1 C at 1.08 to 1.10 Å", "H13": "1 O at 0.98 Å, facing 1 O at 1.88 Å (O–H···O 164°)", "O1": "1 C at 1.21 Å", "O2": "2 C at 1.33 and 1.47 Å (112° apart)", "O3": "1 H at 0.98 Å and 1 C at 1.41 Å", "S": "2 C at 1.78 and 1.85 Å (102° apart)", "Cl": "1 C at 1.80 Å"}, "lowest_mixture_of_other_formulas": [{"formula": "CH4", "space_group": "I-43m", "share_of_atoms": 0.347, "formation_energy_eV_per_atom": -0.258, "structure_is_from": "the Materials Project"}, {"formula": "C", "share_of_atoms": 0.319}, {"formula": "(H3O)Cl·2H2O", "space_group": "Cc", "share_of_atoms": 0.306, "formation_energy_eV_per_atom": -1.036, "structure_is_from": "the Materials Project"}, {"formula": "S", "share_of_atoms": 0.028}], "energy_above_that_mixture_meV_per_atom": 167}, "measured": ["Measured at 153 K: a = 6.872 Å, b = 8.397 Å, c = 12.882 Å and β = 98.66° (Zhao et al., Organic letters, 2006; COD 1506210). The relaxed volume is 4.7% smaller. In the measured cell, the relaxed fractional coordinates put every atom but H within 0.17 Å of its measured place, and every H within 0.32 Å. A measured place of H is often rough, above all where it was found with X-rays, which hardly see H and put it too near the atom that it is bonded to."], "notes_on_the_results": {"notes": ["DFT reaches this structure both by itself and after a learned potential has taken the relaxation's first steps. No distortion of lower symmetry was looked for, except any that an order of spins or orbitals brings, so the crystal may be unstable against one.", "The strongest bonds, judged by their lengths, form separate C₁₄H₁₇O₃SCl groups, and the shortest contact between those is H–O at 1.88 Å. Between atoms other than H it is O–O at 2.83 Å.", "No moments survive from a start with parallel spins.", "The band gap is indirect, from the zone-boundary point k = (0.5, 0, 0) to the zone-boundary point k = (0, 0, 0.5). The least direct gap lies at a point near k = (0.44, 0, 0.22). Here k is in the reciprocal axes of the conventional cell."]}, "run_times": {"relaxation_and_ground_state": ["The learned potential PET-MAD, first guess at the structure, which DFT may not use (72 atoms): 64 s on 4 vCPUs (AMD EPYC).", "r²SCAN+rVV10 single point, 2 runs (72 atoms, 18 k-points, spin-polarised): 25 to 26 s each on 16 vCPUs (AMD EPYC).", "r²SCAN+rVV10 relaxation, 3 runs (72 atoms): from 35 s (12 k-points, 13 steps) to 48 s (18 k-points, 14 steps) on 16 vCPUs (AMD EPYC), summing to 2.1 min.", "r²SCAN+rVV10 single point with band energies, 3 runs (72 atoms, 18 k-points): from 19 s (bands at 14 k-points) to 53 s (bands at 79 k-points) on 16 vCPUs (AMD EPYC), summing to 1.8 min.", "Together these used 80 vCPU-minutes."]}}